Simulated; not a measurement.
{"formula": "Cs2LiAmCl6", "space_group": "Fm-3m", "property": "magnetic ground state among collinear orders", "method": {"name": "r²SCAN+rVV10", "program": "dft", "known_error": "On compounds of Ce, Yb and the actinides in our tests, it told rightly whether a magnet has a net moment or is an antiferromagnet in 29 of 41, and gave moments to 30 of 43 that have no magnetic order."}, "notes": ["The moments are spins alone, and a site's is that within a sphere whose radius is about 0.4 of its atom's shortest bond.", "The values with spin–orbit coupling rest on a further run, with no atom moved and the spins started along c. All the others leave it out.", "Nearly all the compounds of Am from which the hull is built are copies of like elements' compounds, so a missing competing phase is likelier than usual.", "A partly filled 5f shell has several states in r²SCAN, and a calculation can end in one that is up to 0.1 eV per atom above the lowest, with another gap and another ranking of the magnetic orders. In our tests against measurement, r²SCAN bound trivalent americium too weakly, by about 0.8 eV for each Am atom, and tetravalent by 0.4. So it can make americium divalent where it really isn't.", "The moments on americium are the spins alone, without the orbital moment. In trivalent americium, the usual kind, the orbital moment cancels the spin, so americium may really have no moment.", "r²SCAN puts the filled 5f levels of americium too high and the empty ones too low, so the real gap may be much wider than r²SCAN's, as it was by 1.5 to 2 eV in our tests of three dioxides.", "With spin–orbit coupling a gap in r²SCAN+rVV10 is usually too narrow, so it needn't be nearer the real one than the gap without."], "caution": "Some of these results are doubtful; see the notes after them.", "structure": {"cell": {"a": 10.495}, "sites": [["Cs", "8c", 0.25, 0.25, 0.25], ["Li", "4a", 0, 0, 0], ["Am", "4b", 0.5, 0.5, 0.5], ["Cl", "24e", 0.2435, 0, 0]], "relaxed_in": "r²SCAN+rVV10", "starting_structure": "a guess, made by putting other elements into another crystal's structure, with its cell estimated from like compounds, by learned potentials and a fit to DFT's volumes"}, "values": {"magnetic_order": "ferromagnetic", "kind_of_order_is_decided_in_this_method": false, "net_moment_μB_per_formula_unit": 6.0, "magnetisation_T": 0.24, "site_moments_μB": {"Am": 5.71}, "with_spin_orbit": {"sizes_of_spin_moments_μB": {"Am": 5.52}, "net_spin_moment_μB_per_formula_unit": 5.83}, "without_it_on_the_same_k_points": {"sizes_of_spin_moments_μB": {"Am": 5.71}, "net_spin_moment_μB_per_formula_unit": 6.0}, "list_of_orders_from_another_structure_or_filling": [{"order": "spins opposed in 1/3 of the Am–Am pairs at 7.39 Å", "energy_meV_per_magnetic_atom": -155}, {"order": "spins opposed in 2/3 of the Am–Am pairs at 7.39 Å", "energy_meV_per_magnetic_atom": -154}, {"order": "parallel spins", "energy_meV_per_magnetic_atom": 0}, {"order": "spins opposed in all of the Am–Am pairs at 7.39 Å", "energy_meV_per_magnetic_atom": 1.1}]}, "ground_state": {"method": "r²SCAN+rVV10", "program": "dft", "energy_above_hull_meV_per_atom": 0}, "notes_on_the_results": {"notes": ["Opposed spins lay about as low or lower in the rougher runs, and that order may not have been relaxed in the structure by which parallel spins then gained, so the kind of order isn't decided.", "By their coarse meshes of k-points, the list's energies can be several meV off.", "The runs in the list of orders had another structure, spin state or filling of the orbitals than the ground state, so their energies don't measure the coupling of its spins.", "This is the lowest state found from 11 collinear starts. The list's distances and energies, per Am, are from rougher runs with fewer k-points, on one structure close to the final one. With the two compared states relaxed and with the full k-points, the best other state lies 6.1 meV per Am higher. In the list, the states at 0 and +1.1 are metals.", "Parallel spins gain 236 meV per Am on leaving the crystal's symmetry, under which the electrons share a degenerate level's orbitals equally. That comes from filling some of those orbitals rather than others, together with the distortion, and mostly from the filling if the atoms hardly move.", "Spin–orbit coupling, which the search of orders leaves out, splits an f shell's levels by itself, so the real crystal may gain nothing by distorting.", "A distortion to a lower symmetry strains the crystal by up to 0.8% and shifts atoms by up to 0.02 Å, which is averaged out in the structure that is given."]}}